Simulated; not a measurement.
{"formula": "Bi2SF4", "space_group": "P4_2/mnm", "property": "electronic permittivity and Born charges", "method": {"name": "HSE06 perturbation theory, with the ions held, on the structure from r²SCAN", "program": "dft", "known_error": "In our tests of HSE06 on 19 crystals without moments, the electronic permittivity was typically 2% from the measured one, and at worst 35% too low."}, "notes": ["The indices and the reflectance, at normal incidence, hold well below the gap and above the vibrations, and the polarisability is by Clausius and Mossotti's relation. A single permittivity is a mean over directions, and the single index and the reflectance follow from the mean electronic permittivity. The principal indices are listed lowest first, and the birefringence is their spread.", "Tensors have x along a and y in the plane of a and b, and a Born tensor is that of the atom at its site's listed position, with a row for each direction of the field.", "The values leave out spin–orbit coupling.", "The remaining notes are on the crystal's structure and ground state.", "Without spin–orbit coupling, the gap in r²SCAN of a compound of Pb, Bi or Po can be far wider than the real one, as it is in PbTe and Bi₂Te₃.", "With spin–orbit coupling a gap in r²SCAN is usually too narrow, so it needn't be nearer the real one than the gap without."], "caution": "Some of these results are doubtful; see the notes after them.", "structure": {"cell": {"a": 7.305, "c": 3.895}, "sites": [["Bi", "4f", 0.2839, 0.2839, 0], ["S", "2a", 0, 0, 0], ["F", "8i", 0.1642, 0.5899, 0]], "relaxed_in": "r²SCAN", "starting_structure": "a calculated one from the Alexandria database"}, "values": {"electronic_permittivity": 6.92, "refractive_index": 2.63, "principal_refractive_indices": [2.466, 2.71, 2.71], "birefringence": 0.244, "reflectance_below_the_gap": 0.202, "electronic_polarisability_Å3_per_formula_unit": 16.5, "electronic_permittivity_tensor": [[7.34, 0, 0], [0, 7.34, 0], [0, 0, 6.08]], "born_charges_e": [{"site": "Bi", "mean": 5.88, "tensor": [[5.85, 1.52, 0], [1.52, 5.85, 0], [0, 0, 5.94]]}, {"site": "S", "mean": -3.94, "tensor": [[-4.46, -0.07, 0], [-0.07, -4.46, 0], [0, 0, -2.89]]}, {"site": "F", "mean": -1.96, "tensor": [[-1.02, 0.62, 0], [0.39, -2.6, 0], [0, 0, -2.25]]}]}, "ground_state": {"method": "r²SCAN", "program": "dft", "energy_above_hull_meV_per_atom": 52, "magnetic_order": "none"}, "notes_on_the_results": {"notes": ["Those differ slightly, which adds to the error of any difference between the runs, and can by itself fail a check.", "The field's first k-mesh was too coarse, so HSE06's response is from a finer one.", "The structure's stability wasn't tested in HSE06. In r²SCAN a vibration at Γ is imaginary, at 89i cm⁻¹."]}, "run_times": {"this_property": ["HSE06 single point (14 atoms, 24 k-points): 11 s on 16 vCPUs (Intel Xeon).", "HSE06 DFPT permittivity and Born charges with their ground state (14 atoms, 24 k-points): 4.2 min on 16 vCPUs (Intel Xeon).", "r²SCAN DFPT permittivity and Born charges with their ground state (14 atoms, 24 k-points): 72 s on 4 vCPUs (Intel Xeon).", "r²SCAN DFPT permittivity and Born charges with their ground state (14 atoms, 72 k-points, 396-point k-mesh for the density and further k-points of its own for the field's response): 60 s on 16 vCPUs (Intel Xeon).", "HSE06 DFPT permittivity and Born charges with their ground state (14 atoms, 108 k-points, further k-points of its own for the field's response): 2.3 min on 32 vCPUs (Intel Xeon).", "Together these used 2.7 vCPU-hours."]}}